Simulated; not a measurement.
{"material": "amorphous C₅₈H₄₂ at 2.240 g/cm³", "family": "covalent amorphous films", "design": {"base": "C", "second": "H", "second_percent": 42, "third": null, "third_percent": 0, "fourth": null, "fourth_percent": 0, "packing": 91}, "nominal_atomic_percent": {"C": 58.0, "H": 42.0}, "method": "One cell of this glass, which learned potentials quenched from the melt and DFT then relaxed. One cell's values scatter about the glass's. Springs hindered gas molecules from forming while it was hot, and where there is Si they also hinder any O from bonding to C or H. The density is an input. So fast a quench leaves far more dangling bonds than a real film has, and the composition may really crystallise or unmix. VASP then calculated the cells in r²SCAN+rVV10 at one k-point, without spin. A cell counts as relaxed if no force is over 0.15 eV/Å. A learned potential proposes how the ions follow a strain or a field, and directions in which it slides are pinned. That can leave one cell's modulus a fifth too high. The moduli are Voigt's averages, an upper bound. Neighbours are counted within 0.4 Å of the sum of their covalent radii but not across four-membered rings, and their means are over the atoms other than hydrogen. The mean bond length averages each kind of bond's median, and leaves out bonds to hydrogen. The formation energy is from the elements' crystals and molecules, whose runs had their own cutoff and k-meshes, with no correction. The electrons' responses are plain r²SCAN's. The spectrum is of independent electrons on a finer mesh, with the empty bands raised by HSE06's shift. The index is at 633 nm, from ε∞ in a finite field, with that spectrum's dispersion. A defect's absorption can pull a cell's index below √ε∞.", "check_against_measurements": {"summary": "Against measurements on deposited films, at their measured densities, this method's mean error, and its root-mean-square error in a change, were: Young's modulus 15% high and 31% (9 cases, and 4 with no value); index 31% high and 76% (10 cases, and 7 with no value); dielectric constant κ 4% low and 23% (13 cases, and 1 with no value). Over amorphous materials of all sorts, they were 1% high and 2% for 50 bond lengths, and 1% high and 13% for 53 coordination numbers. The index did no better than predicting no change. No formation energy or thermal conductivity was compared.", "properties": {"Young's modulus": {"bar": "missed, with an error in a change of 31%, against a bar of 22% and 143% for predicting no change", "least_change_taken_as_resolved": "37%"}, "dielectric constant κ": {"bar": "missed, with an error in a change of 23%, against a bar of 15% and 40% for predicting no change", "least_change_taken_as_resolved": "27%"}, "mean bond length": {"bar": "missed, with an error in a change of 2.7% among films, against a bar of 2% and 22% for predicting no change", "least_change_taken_as_resolved": "4%"}, "mean coordination number": {"bar": "missed, with an error in a change of 13% (15% among films), against a bar of 10% and 69% for predicting no change", "least_change_taken_as_resolved": "17%"}}, "failed": {"refractive index": "an error in a change of 76%, against a bar of 3.5% and 18% for predicting no change"}}, "atoms_in_the_cell": {"C": 83, "H": 60}, "density_g_per_cm3": 2.24, "youngs_modulus_gpa": 289.966, "mean_coordination": 3.711, "mean_bond_length_angstrom": 1.515, "formation_energy_ev_per_atom": 0.22, "pressure_gpa": 15.54, "bulk_modulus_gpa": 196.003, "shear_modulus_gpa": 115.669, "hse06_gap_between_levels_at_gamma_ev": 0.757, "failures": ["It gave no response to a field. Its ε∞ was very uneven or far too large, as a level in the gap can make it, and is left out."], "structure_from_the_learned_potential": {"cubic_cell_side_angstrom": 9.22, "positions_angstrom": {"C": [[0.991, 8.493, 7.896], [8.04, 3.661, 8.206], [6.245, 2.921, 6.164], [7.863, 7.576, 3.123], [2.034, 6.198, 4.159], [4.986, 1.917, 2.782], [7.278, 2.238, 3.493], [4.612, 3.286, 7.854], [7.981, 2.755, 2.194], [1.503, 8.39, 4.866], [2.961, 4.071, 5.884], [2.881, 1.212, 6.215], [8.586, 1.78, 1.16], [5.35, 7.497, 8.384], [4.704, 3.977, 1.836], [0.639, 1.982, 8.36], [8.411, 2.2, 8.722], [0.408, 0.001, 2.574], [3.471, 6.322, 4.482], [8.47, 0.284, 1.603], [2.712, 8.566, 2.006], [3.331, 3.613, 8.252], [7.615, 1.293, 7.846], [7.61, 7.207, 4.633], [5.367, 2.213, 8.332], [0.183, 3.212, 2.633], [5.911, 0.388, 6.559], [5.264, 2.825, 4.969], [4.355, 4.055, 5.475], [1.373, 2.629, 4.792], [1.935, 3.911, 4.896], [8.41, 4.018, 6.742], [3.81, 4.351, 2.998], [9.195, 0.877, 3.81], [3.848, 7.057, 5.686], [4.584, 2.466, 1.502], [5.081, 7.496, 5.882], [6.029, 4.152, 2.46], [1.248, 7.4, 4.01], [1.505, 4.915, 4.008], [2.344, 7.203, 1.575], [6.196, 7.707, 0.378], [1.705, 1.48, 5.403], [8.185, 5.552, 6.426], [5.714, 5.357, 7.267], [8.112, 2.819, 4.568], [4.135, 8.861, 2.208], [4.21, 8.412, 8.13], [0.745, 0.401, 5.03], [5.021, 6.07, 8.164], [1.169, 0.583, 8.642], [6.788, 6.104, 6.605], [4.372, 5.086, 4.317], [0.254, 7.706, 2.913], [7.119, 6.594, 0.788], [1.246, 3.0, 0.136], [7.302, 6.41, 2.296], [2.609, 4.464, 7.258], [0.596, 5.455, 1.802], [0.211, 2.446, 3.944], [6.274, 1.698, 7.264], [0.713, 4.592, 2.826], [0.801, 2.428, 1.474], [8.419, 5.947, 4.98], [5.278, 8.348, 7.095], [6.238, 6.741, 5.238], [0.003, 6.348, 7.25], [2.076, 1.736, 2.003], [5.484, 1.901, 0.42], [7.406, 9.016, 2.64], [0.847, 6.913, 1.721], [1.792, 0.3, 2.181], [7.647, 0.774, 3.745], [5.864, 2.803, 3.526], [7.116, 3.744, 1.566], [4.459, 0.66, 3.279], [6.093, 5.671, 2.847], [8.923, 7.801, 7.563], [5.296, 4.02, 6.769], [5.804, 5.597, 4.307], [2.678, 3.004, 0.055], [7.646, 3.228, 5.757], [3.202, 2.048, 1.02]], "H": [[3.535, 0.843, 3.849], [2.376, 8.314, 5.471], [8.243, 1.071, 6.984], [6.656, 8.68, 0.352], [6.841, 0.053, 6.116], [8.176, 5.143, 4.3], [2.243, 0.678, 8.66], [8.007, 8.022, 5.218], [7.45, 0.338, 8.323], [3.242, 7.98, 7.981], [2.626, 7.075, 0.524], [6.976, 3.808, 8.302], [6.662, 3.294, 0.698], [6.644, 5.694, 0.415], [0.376, 7.26, 0.809], [5.216, 6.117, 2.36], [6.214, 1.176, 0.737], [2.941, 6.463, 2.091], [8.507, 8.842, 0.752], [3.359, 3.437, 3.37], [4.216, 0.12, 8.669], [3.38, 1.119, 0.487], [8.211, 7.878, 8.369], [1.567, 8.491, 6.987], [5.488, 7.727, 1.176], [2.866, 5.521, 7.405], [6.39, 9.023, 2.301], [7.699, 4.555, 1.205], [4.616, 7.933, 2.516], [0.848, 2.273, 7.335], [8.07, 6.617, 0.281], [8.443, 8.275, 6.724], [0.242, 3.862, 6.543], [3.402, 2.124, 6.467], [8.451, 4.438, 8.826], [8.093, 5.687, 2.409], [4.56, 4.615, 0.974], [0.967, 0.347, 0.446], [1.526, 7.789, 8.532], [4.619, 9.154, 1.286], [5.293, 0.612, 5.708], [4.636, 1.961, 5.044], [0.133, 5.059, 0.919], [7.204, 0.468, 4.676], [0.932, 6.319, 6.673], [5.132, 0.203, 4.008], [0.231, 6.126, 4.878], [6.414, 4.772, 4.656], [0.239, 5.85, 8.192], [2.678, 0.727, 7.146], [3.558, 0.537, 5.702], [3.103, 7.209, 6.443], [2.301, 2.193, 2.962], [4.215, 5.669, 8.756], [1.547, 4.403, 7.391], [2.983, 4.907, 2.607], [6.937, 6.974, 7.222], [3.847, 6.967, 3.678], [0.038, 0.295, 5.863], [0.839, 3.96, 9.094]]}}, "structure_relaxed_by_dft": {"cubic_cell_side_angstrom": 9.22, "positions_angstrom": {"C": [[1.0, 8.488, 7.905], [8.049, 3.662, 8.207], [6.25, 2.945, 6.153], [7.857, 7.583, 3.112], [2.032, 6.203, 4.124], [4.997, 1.932, 2.773], [7.276, 2.241, 3.491], [4.637, 3.303, 7.855], [7.988, 2.756, 2.193], [1.442, 8.355, 4.905], [2.991, 3.989, 5.859], [2.9, 1.19, 6.229], [8.587, 1.787, 1.153], [5.324, 7.503, 8.38], [4.732, 3.967, 1.798], [0.65, 1.991, 8.373], [8.422, 2.204, 8.726], [0.401, 0.004, 2.568], [3.472, 6.335, 4.478], [8.455, 0.286, 1.602], [2.726, 8.575, 2.011], [3.353, 3.575, 8.263], [7.643, 1.29, 7.833], [7.607, 7.218, 4.625], [5.437, 2.249, 8.335], [0.192, 3.209, 2.638], [5.928, 0.398, 6.56], [5.282, 2.853, 4.959], [4.378, 4.096, 5.457], [1.347, 2.65, 4.846], [1.963, 3.909, 4.882], [8.409, 4.021, 6.74], [3.828, 4.364, 2.953], [9.196, 0.877, 3.825], [3.846, 7.068, 5.686], [4.6, 2.439, 1.483], [5.07, 7.543, 5.864], [6.04, 4.149, 2.457], [1.222, 7.402, 4.004], [1.556, 4.916, 3.953], [2.368, 7.203, 1.59], [6.152, 7.667, 0.395], [1.728, 1.476, 5.408], [8.176, 5.56, 6.422], [5.724, 5.373, 7.278], [8.107, 2.829, 4.565], [4.154, 8.886, 2.236], [4.199, 8.442, 8.128], [0.742, 0.402, 5.049], [4.99, 6.08, 8.144], [1.16, 0.579, 8.66], [6.784, 6.135, 6.616], [4.373, 5.103, 4.299], [0.245, 7.714, 2.897], [7.127, 6.591, 0.779], [1.255, 3.006, 0.156], [7.298, 6.417, 2.292], [2.571, 4.297, 7.24], [0.596, 5.461, 1.783], [0.213, 2.456, 3.959], [6.305, 1.712, 7.251], [0.722, 4.592, 2.811], [0.803, 2.421, 1.48], [8.41, 5.953, 4.974], [5.272, 8.364, 7.1], [6.228, 6.777, 5.233], [0.012, 6.338, 7.251], [2.076, 1.729, 2.013], [5.487, 1.861, 0.399], [7.394, 9.023, 2.642], [0.863, 6.92, 1.708], [1.796, 0.297, 2.198], [7.636, 0.777, 3.747], [5.875, 2.84, 3.52], [7.137, 3.755, 1.564], [4.432, 0.698, 3.315], [6.09, 5.684, 2.837], [8.935, 7.794, 7.556], [5.304, 4.047, 6.756], [5.803, 5.627, 4.297], [2.698, 2.992, 0.086], [7.649, 3.235, 5.753], [3.2, 2.002, 1.023]], "H": [[3.483, 0.903, 3.849], [2.26, 8.217, 5.566], [8.278, 1.058, 6.98], [6.569, 8.66, 0.429], [6.861, 0.043, 6.13], [8.165, 5.141, 4.297], [2.234, 0.655, 8.724], [8.021, 8.034, 5.204], [7.46, 0.339, 8.324], [3.219, 8.038, 7.962], [2.657, 7.082, 0.537], [6.98, 3.801, 8.293], [6.694, 3.327, 0.685], [6.699, 5.673, 0.385], [0.416, 7.283, 0.787], [5.207, 6.126, 2.349], [6.154, 1.072, 0.697], [2.969, 6.456, 2.101], [8.478, 8.835, 0.752], [3.376, 3.456, 3.314], [4.232, 0.157, 8.661], [3.375, 1.058, 0.53], [8.206, 7.88, 8.351], [1.586, 8.525, 7.002], [5.419, 7.598, 1.176], [2.662, 5.397, 7.327], [6.371, 9.026, 2.309], [7.738, 4.57, 1.239], [4.64, 7.966, 2.556], [0.853, 2.276, 7.343], [8.09, 6.678, 0.296], [8.467, 8.268, 6.707], [0.239, 3.876, 6.527], [3.545, 2.055, 6.256], [8.454, 4.445, 8.825], [8.085, 5.694, 2.414], [4.621, 4.596, 0.919], [0.905, 0.344, 0.447], [1.533, 7.779, 8.54], [4.661, 9.18, 1.323], [5.299, 0.624, 5.712], [4.665, 1.977, 5.021], [0.096, 5.084, 0.91], [7.187, 0.469, 4.675], [0.947, 6.297, 6.685], [5.083, 0.252, 4.068], [0.222, 6.133, 4.873], [6.418, 4.814, 4.664], [0.236, 5.838, 8.2], [2.688, 1.032, 7.274], [3.434, 0.31, 5.88], [3.113, 7.192, 6.466], [2.303, 2.206, 2.961], [4.143, 5.671, 8.682], [1.516, 4.125, 7.358], [3.019, 4.931, 2.536], [6.943, 7.008, 7.222], [3.824, 6.988, 3.672], [0.039, 0.339, 5.89], [0.861, 3.977, 9.132]]}}, "run_times": ["melt and quenches on learned NEPs in LAMMPS, and an anneal on PET-MAD-S 1.6, 6 runs (142 to 143 atoms): 9,746 to 14,778 s each on 4 vCPUs (AMD EPYC).", "r²SCAN+rVV10 relaxation in VASP, 6 runs (142 to 143 atoms): 367 to 1,690 s each on 16 vCPUs (AMD EPYC).", "r²SCAN response to a field in VASP, with no result, 2 runs: 57 to 92 s each on 16 vCPUs (AMD EPYC).", "r²SCAN+rVV10 elastic constants in VASP, 6 runs (142 to 143 atoms): 639 to 1,437 s each on 16 vCPUs (AMD EPYC).", "HSE06 levels in VASP, 4 runs (143 atoms): 78 to 194 s each on 16 vCPUs (AMD EPYC, Intel Xeon).", "r²SCAN optical spectrum in VASP, 4 runs (143 atoms): 308 to 580 s each on 16 vCPUs (AMD EPYC).", "r²SCAN response to a field in VASP, 2 runs (143 atoms): 927 to 1,244 s each on 16 vCPUs (AMD EPYC).", "r²SCAN+rVV10 force constants in VASP, 2 runs (143 atoms): 643 to 673 s each on 16 vCPUs (AMD EPYC)."]}